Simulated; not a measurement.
{"formula": "PbSn3Br8", "space_group": "R-3m", "property": "electric field gradients and quadrupole couplings", "method": {"name": "r²SCAN+rVV10", "program": "dft", "known_error": "In our tests on 74 crystals, 83 quadrupole couplings of various elements lay typically 10% from the measured ones, and within 25% four times in five, though small ones can be far off."}, "notes": ["The gradients are for atoms at rest. Vzz is the tensor's principal value of largest size. A coupling is the size of eQVzz/h, for the isotope's tabulated quadrupole moment Q (Stone, IAEA, INDC(NDS)-0833, 2021). A site's number counts its element's sites in the structure's order.", "Spin–orbit coupling is left out, which can move the gradients at and beside Pb and Sn. In our tests it moved some heavy elements' by next to nothing, and Bi's in Bi₂Se₃ by over half.", "We haven't compared a gradient at Pb with measurement, so the known error doesn't cover it.", "The remaining notes are on the crystal's structure and ground state.", "Without spin–orbit coupling, the gap in r²SCAN+rVV10 of a halide of Tl or Pb is typically about 10% too narrow.", "With spin–orbit coupling a gap in r²SCAN+rVV10 is usually too narrow, so it needn't be nearer the real one than the gap without."], "caution": "Some of these results are doubtful; see the notes after them.", "structure": {"cell": {"a": 8.688, "c": 18.84}, "sites": [["Pb", "3a", 0, 0, 0], ["Sn", "9e", 0.5, 0, 0], ["Br", "6c", 0, 0, 0.2457], ["Br", "18h", 0.1645, 0.8355, 0.5786]], "relaxed_in": "r²SCAN+rVV10", "starting_structure": "a calculated one from the Alexandria database"}, "values": {"sites": {"Pb": {"Vzz_1e21_V_per_m2": 5.67, "asymmetry": 0.0}, "Sn": {"Vzz_1e21_V_per_m2": 2.12, "asymmetry": 0.03}, "Br1": {"Vzz_1e21_V_per_m2": -1.62, "asymmetry": 0.0, "Vzz_axis": "along c", "isotope": "79Br", "quadrupole_coupling_size_MHz": 12.1, "highest_NQR_line_MHz": 6.04}, "Br2": {"Vzz_1e21_V_per_m2": -1.7, "asymmetry": 0.87, "Vzz_axis": "at 73° to its shortest bond (to Sn)", "isotope": "79Br", "quadrupole_coupling_size_MHz": 12.7, "highest_NQR_line_MHz": 7.11}}}, "ground_state": {"method": "r²SCAN+rVV10", "program": "dft", "energy_above_hull_meV_per_atom": 50, "magnetic_order": "none"}, "notes_on_the_results": {"notes": ["By Löwdin's projections, Br1's p orbital along the axis of Vzz holds 1.81 electrons, and the two across it 1.77 each on average; Br2's p orbital along the axis of Vzz holds 1.80 electrons, and the two across it 1.77 each on average. These counts move charge from anions to cations, so they compare only between sites with like neighbours, and to about 0.03 electron. In our tests an imbalance of under 0.2 electron followed the gradient poorly.", "Where the asymmetry is near 1, Vzz's sign and axis say little."]}, "run_times": {"this_property": ["r²SCAN+rVV10 single point with electric field gradients (12 atoms, 98 k-points): 30 s on 4 vCPUs (Intel Xeon).", "r²SCAN+rVV10 single point (12 atoms, 98 k-points): 37 s on 4 vCPUs (Intel Xeon).", "Together these used 4.5 vCPU-minutes."]}}